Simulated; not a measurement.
{"formula": "Zr4SiSb7", "space_group": "Pm", "property": "relaxed structure and formation energy", "method": {"name": "r²SCAN", "program": "dft", "known_error": "On compounds other than oxides and halides in our tests, it missed measured formation enthalpies by 0.06 eV per atom and volumes by 1.6% on average. Its competing phases and elements may have used any of our builds. Put on one zero, their energies agreed within 0.13 meV per atom in nine of ten, but about one magnetic run in fifty ended in another state."}, "notes": ["A learned potential took the relaxation's first steps, and DFT finished it. No distortion of lower symmetry was looked for, except any that an order of spins or orbitals brings, so the crystal may be unstable against one.", "The values with spin–orbit coupling rest on a further run, with no atom moved. All the others leave it out.", "The hull is built from a list of measured and predicted phases of these elements, in the same method. Most of those were relaxed by a learned potential and then loosely by DFT, which in a few left the potential's cell as it was.", "In our tests the cohesive energies of 22 transition metals missed by 0.4 eV per atom on average, and a compound carries its elements' errors in proportion.", "The states at the Fermi level are averaged over about 0.1 eV.", "A label such as Zr1 counts that element's sites, in the structure's order.", "The formation energy is relative to ω-Zr (lower in r²SCAN than its usual form), diamond Si and rhombohedral Sb.", "Our list of phases has no other structure of this formula, so none was compared."], "structure": {"cell": {"a": 7.312, "b": 3.961, "c": 9.653, "beta": 90.64}, "sites": [["Zr", "1a", 0, 0, 0], ["Zr", "1a", 0.4893, 0, 0.1702], ["Zr", "1b", 0.016, 0.5, 0.5065], ["Zr", "1b", 0.5163, 0.5, 0.6833], ["Si", "1a", 0.389, 0, 0.8851], ["Sb", "1a", 0.3249, 0, 0.4914], ["Sb", "1a", 0.8313, 0, 0.6983], ["Sb", "1a", 0.8845, 0, 0.2937], ["Sb", "1b", 0.1502, 0.5, 0.8039], ["Sb", "1b", 0.183, 0.5, 0.191], ["Sb", "1b", 0.6208, 0.5, 0.3853], ["Sb", "1b", 0.6692, 0.5, 0.9793]], "relaxed_in": "r²SCAN", "before_relaxation": {"source": "a guess, made by putting other elements into another crystal's structure, and relaxing or resizing it with learned potentials", "space_group": "Pm", "cell": {"a": 7.321, "b": 3.973, "c": 9.636, "beta": 90.52}, "sites": [["Zr", "1a", 0, 0, 0], ["Zr", "1a", 0.488, 0, 0.1692], ["Zr", "1b", 0.0123, 0.5, 0.5083], ["Zr", "1b", 0.5143, 0.5, 0.6827], ["Si", "1a", 0.3855, 0, 0.8844], ["Sb", "1a", 0.3208, 0, 0.4914], ["Sb", "1a", 0.8278, 0, 0.7002], ["Sb", "1a", 0.8824, 0, 0.2942], ["Sb", "1b", 0.15, 0.5, 0.803], ["Sb", "1b", 0.1824, 0.5, 0.1912], ["Sb", "1b", 0.6182, 0.5, 0.3837], ["Sb", "1b", 0.67, 0.5, 0.9793]]}}, "values": {"formation_energy_eV_per_atom": -0.628, "energy_above_hull_meV_per_atom": 13, "cohesive_energy_eV_per_atom": 4.4, "band_gap_eV": 0.0, "states_at_fermi_level_per_eV_per_atom": 0.25, "unenhanced_sommerfeld_coefficient_mJ_per_K2_per_mol_of_atoms": 0.58, "density_g_per_cm3": 7.4, "volume_Å3_per_atom": 23.3, "magnetic_order": "none", "formation_energy_with_spin_orbit_eV_per_atom": -0.628, "band_gap_with_spin_orbit_eV": 0.0, "states_at_fermi_level_with_spin_orbit_per_eV_per_atom": 0.25, "dimensions_of_bonding": 3, "is_polar": true, "nearest_neighbours_Å": {"Si–Sb": 2.75, "Zr–Si": 2.84, "Sb–Sb": 2.91, "Zr–Sb": 2.93}, "neighbours": {"Zr1": "8 Sb at 2.96 to 3.15 Å and 1 Si at 3.06 Å", "Zr2": "1 Si at 2.84 Å and 8 Sb at 3.00 to 3.34 Å", "Zr3": "9 Sb at 3.00 to 3.29 Å", "Zr4": "7 Sb at 2.93 to 3.06 Å and 2 Si at 2.94 Å", "Si": "4 Sb (2 at 2.75 and 2 at 2.98 Å) and 4 Zr (1 at 2.84, 2 at 2.94 and 1 at 3.06 Å)", "Sb1": "5 Zr (2 at 3.01, 2 at 3.04 and 1 at 3.34 Å) and 2 Sb at 3.11 Å", "Sb2 and Sb5": "5 Zr at 3.00 to 3.29 Å and 2 Sb at 3.12 to 3.22 Å", "Sb3 and Sb6": "4 Sb at 2.91 to 3.12 Å and 4 Zr at 2.97 to 3.11 Å", "Sb4": "2 Si at 2.75 Å, 4 Zr (1 at 2.93, 2 at 2.96 and 1 at 3.02 Å) and 2 Sb at 3.22 Å", "Sb7": "2 Si at 2.98 Å and 5 Zr (2 at 3.02, 1 at 3.06 and 2 at 3.13 Å)"}, "shortest_distances_of_other_pairs_Å": {"Zr–Zr": 3.92, "Si–Si": 3.96}, "lowest_mixture_of_other_formulas": [{"formula": "ZrSb2", "space_group": "Pnnm", "share_of_atoms": 0.75, "formation_energy_eV_per_atom": -0.637, "structure_is_from": "the Materials Project"}, {"formula": "ZrSi", "space_group": "Cmcm", "share_of_atoms": 0.167, "formation_energy_eV_per_atom": -0.98, "structure_is_from": "the Materials Project"}, {"formula": "Sb", "share_of_atoms": 0.083}], "energy_above_that_mixture_meV_per_atom": 13}, "notes_on_the_results": {"notes": ["The relaxed crystal is itself among the listed phases, one built by analogy with a form of Zr₄GeSb₇.", "No lower state came from starting with parallel spins."]}, "run_times": {"relaxation_and_ground_state": ["The learned potential PET-MAD, first guess at the structure, which DFT may not use (12 atoms): 10 s on 4 vCPUs (AMD EPYC).", "r²SCAN single point, 2 runs (12 atoms): 23 s (36 k-points, spin-polarised) and 26 s (120 k-points, light settings) on 4 vCPUs (AMD EPYC).", "r²SCAN single point, 3 runs (12 atoms): from 13 s (120 k-points, spin-polarised, light settings) to 19 s (320 k-points) on 16 vCPUs (AMD EPYC), summing to 46 s.", "r²SCAN relaxation (12 atoms, 140 k-points, 5 steps): 24 s on 16 vCPUs (AMD EPYC).", "r²SCAN single point with band energies (12 atoms, 168 k-points, bands at 226 k-points): 23 s on 16 vCPUs (AMD EPYC).", "r²SCAN single point with density of states (12 atoms, 72 k-points, 576-point k-mesh for the density of states): 23 s on 16 vCPUs (AMD EPYC).", "r²SCAN+SOC single point with density of states (12 atoms, 72 k-points, 576-point k-mesh for the density of states): 72 s on 16 vCPUs (AMD EPYC).", "Together these used 54 vCPU-minutes."]}}